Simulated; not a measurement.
{"formula": "SrSiO3", "space_group": "C2/c", "property": "shifts of the vibrations at Γ with pressure", "method": {"name": "harmonic modes at Γ, from force constants by perturbation theory in r²SCAN, in cells with 2% less and more volume, with the shape and atoms relaxed", "program": "The DFT code, with our own scripts for the modes and their slopes", "known_error": "In our tests on 14 insulators without moments, half of 62 measured slopes, all under 10 cm⁻¹ per GPa, were met within 0.4, and nine in ten within 1.1."}, "notes": ["A Grüneisen parameter is −d ln ν/d ln V, and a slope is that times the frequency over the bulk modulus, both at zero pressure and 0 K.", "In our tests, two codes' Grüneisen parameters differed by up to 0.15 for lines above 170 cm⁻¹, and mostly by up to 0.4 for those from 90 to 150, and none under 90 was compared. For a line near 90 cm⁻¹ that pressure softens fast, they were −5.9 and −4.4.", "Polar modes are taken at their transverse frequencies.", "The cell's angles change too, so the axes' changes needn't add up to the volume's.", "The remaining notes are on the crystal's structure and ground state.", "The gap in r²SCAN is typically 20 to 30% too narrow, by our tests."], "values": {"highest_mode_slope_cm-1_per_GPa": 7.2, "highest_mode_gruneisen_parameter": 0.49, "least_gruneisen_parameter_of_modes_from_50_cm-1": -0.06, "modes": [{"frequency_cm-1": 89, "symmetry": "Bu", "allowed_in": "infrared", "gruneisen_parameter": 1.4, "slope_cm-1_per_GPa": 1.6, "kinetic_energy_and_motion": "Sr 90%"}, {"frequency_cm-1": 92, "symmetry": "Au", "allowed_in": "infrared", "gruneisen_parameter": 1.2, "slope_cm-1_per_GPa": 1.4, "kinetic_energy_and_motion": "Sr 90%"}, {"frequency_cm-1": 119, "symmetry": "Au", "allowed_in": "infrared", "gruneisen_parameter": 2.0, "slope_cm-1_per_GPa": 3.0, "kinetic_energy_and_motion": "Sr 78%, O 18%"}, {"frequency_cm-1": 120, "symmetry": "Bg", "allowed_in": "Raman", "gruneisen_parameter": 1.9, "slope_cm-1_per_GPa": 3.0, "kinetic_energy_and_motion": "Sr 60%, O 31%"}, {"frequency_cm-1": 124, "symmetry": "Bu", "allowed_in": "infrared", "gruneisen_parameter": 1.6, "slope_cm-1_per_GPa": 2.6, "kinetic_energy_and_motion": "Sr 79%, O 16%"}, {"frequency_cm-1": 126, "symmetry": "Ag", "allowed_in": "Raman", "gruneisen_parameter": 2.1, "slope_cm-1_per_GPa": 3.4, "kinetic_energy_and_motion": "Sr 58%, O 24%, Si 18%"}, {"frequency_cm-1": 127, "symmetry": "Au", "allowed_in": "infrared", "gruneisen_parameter": 1.8, "slope_cm-1_per_GPa": 2.9, "kinetic_energy_and_motion": "Sr 83%"}, {"frequency_cm-1": 128, "symmetry": "Bu", "allowed_in": "infrared", "gruneisen_parameter": 3.5, "slope_cm-1_per_GPa": 5.7, "kinetic_energy_and_motion": "Sr 66%, O 25%"}, {"frequency_cm-1": 129, "symmetry": "Bg", "allowed_in": "Raman", "gruneisen_parameter": 3.6, "slope_cm-1_per_GPa": 6.0, "kinetic_energy_and_motion": "Sr 64%, O 26%"}, {"frequency_cm-1": 130, "symmetry": "Ag", "allowed_in": "Raman", "gruneisen_parameter": 1.8, "slope_cm-1_per_GPa": 3.0, "kinetic_energy_and_motion": "Sr 92%"}, {"frequency_cm-1": 132, "symmetry": "Bg", "allowed_in": "Raman", "gruneisen_parameter": 0.4, "slope_cm-1_per_GPa": 0.7, "kinetic_energy_and_motion": "O 52%, Sr 26%, Si 22%"}, {"frequency_cm-1": 134, "symmetry": "Bu", "allowed_in": "infrared", "gruneisen_parameter": 1.0, "slope_cm-1_per_GPa": 1.7, "kinetic_energy_and_motion": "Sr 42%, O 40%, Si 18%"}, {"frequency_cm-1": 137, "symmetry": "Bg", "allowed_in": "Raman", "gruneisen_parameter": 1.9, "slope_cm-1_per_GPa": 3.3, "kinetic_energy_and_motion": "Sr 63%, O 24%"}, {"frequency_cm-1": 140, "symmetry": "Bu", "allowed_in": "infrared", "gruneisen_parameter": 1.9, "slope_cm-1_per_GPa": 3.4, "kinetic_energy_and_motion": "Sr 77%, O 16%"}, {"frequency_cm-1": 140, "symmetry": "Au", "allowed_in": "infrared", "gruneisen_parameter": 2.3, "slope_cm-1_per_GPa": 4.0, "kinetic_energy_and_motion": "Sr 78%, O 19%"}, {"frequency_cm-1": 140, "symmetry": "Ag", "allowed_in": "Raman", "gruneisen_parameter": 1.9, "slope_cm-1_per_GPa": 3.5, "kinetic_energy_and_motion": "Sr 80%"}, {"frequency_cm-1": 164, "symmetry": "Au", "allowed_in": "infrared", "gruneisen_parameter": 2.0, "slope_cm-1_per_GPa": 4.2, "kinetic_energy_and_motion": "O 68%, Sr 28%"}, {"frequency_cm-1": 166, "symmetry": "Ag", "allowed_in": "Raman", "gruneisen_parameter": 1.8, "slope_cm-1_per_GPa": 3.8, "kinetic_energy_and_motion": "Sr 50%, O 33%, Si 16%"}, {"frequency_cm-1": 166, "symmetry": "Bu", "allowed_in": "infrared", "gruneisen_parameter": 2.0, "slope_cm-1_per_GPa": 4.2, "kinetic_energy_and_motion": "O 80%; turns Si₃O₉ groups"}, {"frequency_cm-1": 167, "symmetry": "Au", "allowed_in": "infrared", "gruneisen_parameter": 2.0, "slope_cm-1_per_GPa": 4.2, "kinetic_energy_and_motion": "O 63%, Sr 26%"}, {"frequency_cm-1": 170, "symmetry": "Bg", "allowed_in": "Raman", "gruneisen_parameter": 2.04, "slope_cm-1_per_GPa": 4.4, "kinetic_energy_and_motion": "O 69%, Sr 28%; bends Si₃O₉ groups"}, {"frequency_cm-1": 172, "symmetry": "Bg", "allowed_in": "Raman", "gruneisen_parameter": 1.58, "slope_cm-1_per_GPa": 3.5, "kinetic_energy_and_motion": "Sr 46%, O 41%"}, {"frequency_cm-1": 177, "symmetry": "Au", "allowed_in": "infrared", "gruneisen_parameter": 2.65, "slope_cm-1_per_GPa": 6.0, "kinetic_energy_and_motion": "Sr 57%, O 32%"}, {"frequency_cm-1": 177, "symmetry": "Ag", "allowed_in": "Raman", "gruneisen_parameter": 1.44, "slope_cm-1_per_GPa": 3.3, "kinetic_energy_and_motion": "O 77%, Si 16%; turns Si₃O₉ groups"}, {"frequency_cm-1": 178, "symmetry": "Bu", "allowed_in": "infrared", "gruneisen_parameter": 1.8, "slope_cm-1_per_GPa": 4.1, "kinetic_energy_and_motion": "Sr 56%, O 34%"}, {"frequency_cm-1": 183, "symmetry": "Bu", "allowed_in": "infrared", "gruneisen_parameter": 2.32, "slope_cm-1_per_GPa": 5.4, "kinetic_energy_and_motion": "O 78%, Sr 20%; bends Si₃O₉ groups"}, {"frequency_cm-1": 184, "symmetry": "Ag", "allowed_in": "Raman", "gruneisen_parameter": 1.84, "slope_cm-1_per_GPa": 4.3, "kinetic_energy_and_motion": "O 95%; bends Si₃O₉ groups"}, {"frequency_cm-1": 187, "symmetry": "Bg", "allowed_in": "Raman", "gruneisen_parameter": 1.49, "slope_cm-1_per_GPa": 3.6, "kinetic_energy_and_motion": "O 73%, Si 19%; turns Si₃O₉ groups"}, {"frequency_cm-1": 193, "symmetry": "Au", "allowed_in": "infrared", "gruneisen_parameter": 1.26, "slope_cm-1_per_GPa": 3.1, "kinetic_energy_and_motion": "Sr 98%"}, {"frequency_cm-1": 198, "symmetry": "Bu", "allowed_in": "infrared", "gruneisen_parameter": 1.1, "slope_cm-1_per_GPa": 2.8, "kinetic_energy_and_motion": "O 85%; bends Si₃O₉ groups"}, {"frequency_cm-1": 200, "symmetry": "Bg", "allowed_in": "Raman", "gruneisen_parameter": 1.07, "slope_cm-1_per_GPa": 2.7, "kinetic_energy_and_motion": "O 80%, Si 19%"}, {"frequency_cm-1": 215, "symmetry": "Bg", "allowed_in": "Raman", "gruneisen_parameter": 2.44, "slope_cm-1_per_GPa": 6.7, "kinetic_energy_and_motion": "O 79%, Si 20%"}, {"frequency_cm-1": 219, "symmetry": "Bu", "allowed_in": "infrared", "gruneisen_parameter": 2.76, "slope_cm-1_per_GPa": 7.7, "kinetic_energy_and_motion": "O 50%, Sr 37%"}, {"frequency_cm-1": 282, "symmetry": "Bu", "allowed_in": "infrared", "gruneisen_parameter": 0.89, "slope_cm-1_per_GPa": 3.2, "kinetic_energy_and_motion": "O 75%, Si 21%; bends Si₃O₉ groups"}, {"frequency_cm-1": 285, "symmetry": "Ag", "allowed_in": "Raman", "gruneisen_parameter": 0.95, "slope_cm-1_per_GPa": 3.5, "kinetic_energy_and_motion": "O 78%, Si 20%; bends Si₃O₉ groups"}, {"frequency_cm-1": 289, "symmetry": "Au", "allowed_in": "infrared", "gruneisen_parameter": 0.55, "slope_cm-1_per_GPa": 2.0, "kinetic_energy_and_motion": "O 79%, Si 19%; bends Si₃O₉ groups"}, {"frequency_cm-1": 294, "symmetry": "Bg", "allowed_in": "Raman", "gruneisen_parameter": 0.65, "slope_cm-1_per_GPa": 2.5, "kinetic_energy_and_motion": "O 75%, Si 23%; bends Si₃O₉ groups"}, {"frequency_cm-1": 298, "symmetry": "Au", "allowed_in": "infrared", "gruneisen_parameter": 0.65, "slope_cm-1_per_GPa": 2.5, "kinetic_energy_and_motion": "O 97%; bends Si₃O₉ groups"}, {"frequency_cm-1": 300, "symmetry": "Ag", "allowed_in": "Raman", "gruneisen_parameter": 0.75, "slope_cm-1_per_GPa": 2.9, "kinetic_energy_and_motion": "O 94%; bends Si₃O₉ groups"}, {"frequency_cm-1": 322, "symmetry": "Bu", "allowed_in": "infrared", "gruneisen_parameter": 0.45, "slope_cm-1_per_GPa": 1.9, "kinetic_energy_and_motion": "O 95%; bends Si₃O₉ groups"}, {"frequency_cm-1": 324, "symmetry": "Ag", "allowed_in": "Raman", "gruneisen_parameter": 0.56, "slope_cm-1_per_GPa": 2.3, "kinetic_energy_and_motion": "O 96%; bends Si₃O₉ groups"}, {"frequency_cm-1": 324, "symmetry": "Au", "allowed_in": "infrared", "gruneisen_parameter": 0.79, "slope_cm-1_per_GPa": 3.3, "kinetic_energy_and_motion": "O 90%; bends Si₃O₉ groups"}, {"frequency_cm-1": 327, "symmetry": "Ag", "allowed_in": "Raman", "gruneisen_parameter": 0.83, "slope_cm-1_per_GPa": 3.5, "kinetic_energy_and_motion": "O 92%; bends Si₃O₉ groups"}, {"frequency_cm-1": 336, "symmetry": "Au", "allowed_in": "infrared", "gruneisen_parameter": 0.74, "slope_cm-1_per_GPa": 3.2, "kinetic_energy_and_motion": "O 90%; bends Si₃O₉ groups"}, {"frequency_cm-1": 338, "symmetry": "Bg", "allowed_in": "Raman", "gruneisen_parameter": 0.69, "slope_cm-1_per_GPa": 3.0, "kinetic_energy_and_motion": "O 95%; bends Si₃O₉ groups"}, {"frequency_cm-1": 348, "symmetry": "Au", "allowed_in": "infrared", "gruneisen_parameter": 0.93, "slope_cm-1_per_GPa": 4.1, "kinetic_energy_and_motion": "O 85%; bends Si₃O₉ groups"}, {"frequency_cm-1": 350, "symmetry": "Bu", "allowed_in": "infrared", "gruneisen_parameter": 0.96, "slope_cm-1_per_GPa": 4.3, "kinetic_energy_and_motion": "O 84%; bends Si₃O₉ groups"}, {"frequency_cm-1": 361, "symmetry": "Bg", "allowed_in": "Raman", "gruneisen_parameter": 0.86, "slope_cm-1_per_GPa": 4.0, "kinetic_energy_and_motion": "O 89%; bends Si₃O₉ groups"}, {"frequency_cm-1": 364, "symmetry": "Ag", "allowed_in": "Raman", "gruneisen_parameter": 0.82, "slope_cm-1_per_GPa": 3.8, "kinetic_energy_and_motion": "O 87%; bends Si₃O₉ groups"}, {"frequency_cm-1": 420, "symmetry": "Bu", "allowed_in": "infrared", "gruneisen_parameter": -0.06, "slope_cm-1_per_GPa": -0.3, "kinetic_energy_and_motion": "O 68%, Si 32%; bends Si₃O₉ groups"}, {"frequency_cm-1": 423, "symmetry": "Au", "allowed_in": "infrared", "gruneisen_parameter": -0.05, "slope_cm-1_per_GPa": -0.3, "kinetic_energy_and_motion": "O 71%, Si 29%; bends Si₃O₉ groups"}, {"frequency_cm-1": 423, "symmetry": "Bg", "allowed_in": "Raman", "gruneisen_parameter": -0.01, "slope_cm-1_per_GPa": -0.1, "kinetic_energy_and_motion": "O 71%, Si 28%; bends Si₃O₉ groups"}, {"frequency_cm-1": 424, "symmetry": "Ag", "allowed_in": "Raman", "gruneisen_parameter": -0.04, "slope_cm-1_per_GPa": -0.2, "kinetic_energy_and_motion": "O 71%, Si 29%; bends Si₃O₉ groups"}, {"frequency_cm-1": 463, "symmetry": "Bg", "allowed_in": "Raman", "gruneisen_parameter": 0.13, "slope_cm-1_per_GPa": 0.8, "kinetic_energy_and_motion": "Si 53%, O 47%; bends Si₃O₉ groups"}, {"frequency_cm-1": 463, "symmetry": "Bu", "allowed_in": "infrared", "gruneisen_parameter": 0.12, "slope_cm-1_per_GPa": 0.7, "kinetic_energy_and_motion": "Si 53%, O 47%; bends Si₃O₉ groups"}, {"frequency_cm-1": 480, "symmetry": "Au", "allowed_in": "infrared", "gruneisen_parameter": 0.64, "slope_cm-1_per_GPa": 3.9, "kinetic_energy_and_motion": "O 77%, Si 22%; bends Si₃O₉ groups"}, {"frequency_cm-1": 484, "symmetry": "Bg", "allowed_in": "Raman", "gruneisen_parameter": 0.61, "slope_cm-1_per_GPa": 3.8, "kinetic_energy_and_motion": "O 76%, Si 23%; bends Si₃O₉ groups"}, {"frequency_cm-1": 493, "symmetry": "Ag", "allowed_in": "Raman", "gruneisen_parameter": 0.66, "slope_cm-1_per_GPa": 4.1, "kinetic_energy_and_motion": "O 78%, Si 22%; bends Si₃O₉ groups"}, {"frequency_cm-1": 494, "symmetry": "Bu", "allowed_in": "infrared", "gruneisen_parameter": 0.63, "slope_cm-1_per_GPa": 4.0, "kinetic_energy_and_motion": "O 78%, Si 21%; bends Si₃O₉ groups"}, {"frequency_cm-1": 539, "symmetry": "Bu", "allowed_in": "infrared", "gruneisen_parameter": 0.48, "slope_cm-1_per_GPa": 3.3, "kinetic_energy_and_motion": "O 79%, Si 20%; bends Si₃O₉ groups"}, {"frequency_cm-1": 544, "symmetry": "Au", "allowed_in": "infrared", "gruneisen_parameter": 0.05, "slope_cm-1_per_GPa": 0.3, "kinetic_energy_and_motion": "O 82%, Si 17%; bends Si₃O₉ groups"}, {"frequency_cm-1": 545, "symmetry": "Ag", "allowed_in": "Raman", "gruneisen_parameter": 0.05, "slope_cm-1_per_GPa": 0.4, "kinetic_energy_and_motion": "O 80%, Si 19%; bends Si₃O₉ groups"}, {"frequency_cm-1": 554, "symmetry": "Bg", "allowed_in": "Raman", "gruneisen_parameter": 0.54, "slope_cm-1_per_GPa": 3.8, "kinetic_energy_and_motion": "O 88%; bends Si₃O₉ groups"}, {"frequency_cm-1": 566, "symmetry": "Au", "allowed_in": "infrared", "gruneisen_parameter": 0.42, "slope_cm-1_per_GPa": 3.0, "kinetic_energy_and_motion": "O 54%, Si 45%; stretches Si–O symmetrically"}, {"frequency_cm-1": 566, "symmetry": "Ag", "allowed_in": "Raman", "gruneisen_parameter": 0.43, "slope_cm-1_per_GPa": 3.1, "kinetic_energy_and_motion": "O 57%, Si 43%; stretches Si–O symmetrically"}, {"frequency_cm-1": 698, "symmetry": "Ag", "allowed_in": "Raman", "gruneisen_parameter": 0.36, "slope_cm-1_per_GPa": 3.2, "kinetic_energy_and_motion": "Si 63%, O 36%; stretches Si–O"}, {"frequency_cm-1": 700, "symmetry": "Bu", "allowed_in": "infrared", "gruneisen_parameter": 0.32, "slope_cm-1_per_GPa": 2.9, "kinetic_energy_and_motion": "Si 63%, O 37%; stretches Si–O"}, {"frequency_cm-1": 700, "symmetry": "Au", "allowed_in": "infrared", "gruneisen_parameter": 0.36, "slope_cm-1_per_GPa": 3.2, "kinetic_energy_and_motion": "Si 62%, O 38%; stretches Si–O"}, {"frequency_cm-1": 703, "symmetry": "Bg", "allowed_in": "Raman", "gruneisen_parameter": 0.32, "slope_cm-1_per_GPa": 2.9, "kinetic_energy_and_motion": "Si 62%, O 38%; stretches Si–O"}, {"frequency_cm-1": 903, "symmetry": "Bg", "allowed_in": "Raman", "gruneisen_parameter": 0.56, "slope_cm-1_per_GPa": 6.5, "kinetic_energy_and_motion": "O 83%, Si 17%; stretches Si–O antisymmetrically"}, {"frequency_cm-1": 903, "symmetry": "Bu", "allowed_in": "infrared", "gruneisen_parameter": 0.56, "slope_cm-1_per_GPa": 6.5, "kinetic_energy_and_motion": "O 83%, Si 17%; stretches Si–O antisymmetrically"}, {"frequency_cm-1": 914, "symmetry": "Bu", "allowed_in": "infrared", "gruneisen_parameter": 0.4, "slope_cm-1_per_GPa": 4.7, "kinetic_energy_and_motion": "O 70%, Si 30%; stretches Si–O"}, {"frequency_cm-1": 919, "symmetry": "Bg", "allowed_in": "Raman", "gruneisen_parameter": 0.42, "slope_cm-1_per_GPa": 5.0, "kinetic_energy_and_motion": "O 70%, Si 30%; stretches Si–O"}, {"frequency_cm-1": 921, "symmetry": "Ag", "allowed_in": "Raman", "gruneisen_parameter": 0.43, "slope_cm-1_per_GPa": 5.1, "kinetic_energy_and_motion": "O 70%, Si 30%; stretches Si–O"}, {"frequency_cm-1": 925, "symmetry": "Au", "allowed_in": "infrared", "gruneisen_parameter": 0.43, "slope_cm-1_per_GPa": 5.1, "kinetic_energy_and_motion": "O 70%, Si 30%; stretches Si–O"}, {"frequency_cm-1": 968, "symmetry": "Bu", "allowed_in": "infrared", "gruneisen_parameter": 0.43, "slope_cm-1_per_GPa": 5.3, "kinetic_energy_and_motion": "O 89%; stretches Si–O"}, {"frequency_cm-1": 968, "symmetry": "Bg", "allowed_in": "Raman", "gruneisen_parameter": 0.43, "slope_cm-1_per_GPa": 5.3, "kinetic_energy_and_motion": "O 89%; stretches Si–O"}, {"frequency_cm-1": 971, "symmetry": "Ag", "allowed_in": "Raman", "gruneisen_parameter": 0.43, "slope_cm-1_per_GPa": 5.4, "kinetic_energy_and_motion": "O 89%; stretches Si–O"}, {"frequency_cm-1": 971, "symmetry": "Au", "allowed_in": "infrared", "gruneisen_parameter": 0.43, "slope_cm-1_per_GPa": 5.3, "kinetic_energy_and_motion": "O 88%; stretches Si–O"}, {"frequency_cm-1": 975, "symmetry": "Ag", "allowed_in": "Raman", "gruneisen_parameter": 0.39, "slope_cm-1_per_GPa": 4.8, "kinetic_energy_and_motion": "O 71%, Si 29%; stretches Si–O symmetrically"}, {"frequency_cm-1": 977, "symmetry": "Au", "allowed_in": "infrared", "gruneisen_parameter": 0.4, "slope_cm-1_per_GPa": 5.0, "kinetic_energy_and_motion": "O 73%, Si 27%; stretches Si–O symmetrically"}, {"frequency_cm-1": 1048, "symmetry": "Bu", "allowed_in": "infrared", "gruneisen_parameter": 0.5, "slope_cm-1_per_GPa": 6.7, "kinetic_energy_and_motion": "O 51%, Si 49%; stretches Si–O antisymmetrically"}, {"frequency_cm-1": 1056, "symmetry": "Au", "allowed_in": "infrared", "gruneisen_parameter": 0.48, "slope_cm-1_per_GPa": 6.4, "kinetic_energy_and_motion": "O 52%, Si 48%; stretches Si–O antisymmetrically"}, {"frequency_cm-1": 1058, "symmetry": "Ag", "allowed_in": "Raman", "gruneisen_parameter": 0.49, "slope_cm-1_per_GPa": 6.7, "kinetic_energy_and_motion": "O 53%, Si 47%; stretches Si–O antisymmetrically"}, {"frequency_cm-1": 1062, "symmetry": "Bg", "allowed_in": "Raman", "gruneisen_parameter": 0.52, "slope_cm-1_per_GPa": 7.1, "kinetic_energy_and_motion": "O 52%, Si 48%; stretches Si–O antisymmetrically"}, {"frequency_cm-1": 1064, "symmetry": "Bu", "allowed_in": "infrared", "gruneisen_parameter": 0.54, "slope_cm-1_per_GPa": 7.3, "kinetic_energy_and_motion": "O 53%, Si 47%; stretches Si–O antisymmetrically"}, {"frequency_cm-1": 1148, "symmetry": "Bg", "allowed_in": "Raman", "gruneisen_parameter": 0.49, "slope_cm-1_per_GPa": 7.2, "kinetic_energy_and_motion": "O 52%, Si 48%; stretches Si–O antisymmetrically"}], "bulk_modulus_GPa": 78, "percent_change_of_axes_for_1_percent_of_volume": {"a": 0.42, "b": 0.42, "c": 0.19}}, "measured": ["Measured on SrSiO3 (Pm-3m): bulk modulus 211 GPa (diamond-anvil cell P-V data)."], "structure": {"cell": {"a": 12.346, "b": 7.152, "c": 10.892, "beta": 111.61}, "sites": [["Sr", "4c", 0.25, 0.25, 0], ["Sr", "8f", 0.0869, 0.2404, 0.4991], ["Si", "4e", 0, 0.8316, 0.25], ["Si", "8f", 0.1239, 0.4579, 0.2463], ["O", "4e", 0, 0.3686, 0.25], ["O", "8f", 0.0472, 0.0654, 0.8892], ["O", "8f", 0.1067, 0.3105, 0.7482], ["O", "8f", 0.127, 0.4079, 0.105], ["O", "8f", 0.2224, 0.4059, 0.3846]], "relaxed_in": "r²SCAN", "starting_structure": "a measured one from the Crystallography Open Database"}, "ground_state": {"method": "r²SCAN", "program": "dft", "energy_above_hull_meV_per_atom": 0, "magnetic_order": "none"}, "notes_on_the_results": {"notes": ["A separate calculation of its harmonic spectrum, by frozen waves, found no imaginary mode at its own wavevectors."]}, "run_times": {"this_property": ["r²SCAN relaxation in a fixed cell, 7 runs (30 atoms, 96 k-points): from 17 s (1 step) to 93 s (5 steps) on 16 vCPUs (AMD EPYC), summing to 4.3 min.", "r²SCAN DFPT Γ-point phonons with their ground state, 3 runs (30 atoms, 24 k-points): 53 to 65 s each on 16 vCPUs (AMD EPYC), summing to 3.0 min.", "Together these used 1.9 vCPU-hours."]}}